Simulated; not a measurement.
{"formula": "Li8TaNb7O24", "space_group": "R3", "property": "point defect", "of": {"defect": "Ti on Nb's site", "site": ["Nb", "9b", 0.1666, 0.8334, 0.1135]}, "method": {"name": "r²SCAN supercell at one k-point, searched from several starting structures in PBEsol, relaxed in VASP, given its energies by single points in our DFT code, corrected for its size, and set against HSE06's band edges, with VASP's changes of energy in a larger supercell of 160 atoms", "program": "VASP 6.6.1 for the supercells' structures, with our DFT code for their energies, our DFT code for the band edges and the permittivity, and pydefect 0.10.1 for the correction", "known_error": "Twenty-four acceptors' levels were 0.26 eV from measured ones on average, and mostly too deep; formation energies were 0.5 eV off for Schottky and Frenkel pairs, nearly all in halides, and a like calculation of neutral oxygen vacancies was 0.8 eV off; those tests had no larger supercell, with which 21 acceptors' error fell from 0.22 to 0.16 eV. All those tests but the oxygen vacancies' had VASP's energies for the supercells, and not our DFT code's. The cells weren't relaxed again in our DFT code, which would usually change the energies only slightly. A capture's relaxation and emission peak are more sensitive to that."}, "notes": ["Where Ti has a partly filled d or f shell, its levels are less sure, since r²SCAN misplaces such a shell.", "But for a few atoms, the crystal's cell is nearly 4 copies of a smaller one. The smaller cell's bands and phonon branches are folded into this one's zone, so a gap may be direct, or a state or mode lie at Γ, only by that folding.", "The remaining notes are on the crystal's structure and ground state.", "In a wide-gap oxide of Ti, V, Nb, Ta, Mo or W, the gap in r²SCAN is typically 0 to 15% below the measured edge of absorption, by our tests."], "values": {"host_band_gap_eV": 5.04, "stable_charges": [3, 2, -1], "further_charges_may_be_stable": true, "transition_levels": [{"charges": "+3/+2", "above_valence_band_eV": 1.12, "below_conduction_band_eV": 3.92}, {"charges": "+2/-1", "above_valence_band_eV": 1.31, "below_conduction_band_eV": 3.73}], "formation_energy_with_fermi_level_at_valence_band_top_eV": {"+3": -1.97, "+2": -0.85, "+1": 0.54, "0": 1.98, "-1": 3.08}, "formation_energy_with_fermi_level_in_mid_gap_eV": 0.56, "growth_for_these_energies": {"favours_the_defect": "most", "chemical_potentials_from_elements_at_0_K_eV": {"Ti": -7.78, "Nb": -7.61}, "in_equilibrium_with": ["O₂ gas at 1000 K and 1 bar", "solid LiTaO₃ from the Materials Project", "solid TiO₂ from the Materials Project", "solid Li₂TiO₃ from the Materials Project"]}, "unpaired_electrons": {"+3": 0, "+2": 1, "-1": 0}, "capture_of_a_carrier": {"charge_before": 0, "captures": "electron", "zero_phonon_line_eV": 3.94, "relaxation_energy_eV": null, "mean_phonon_energy_meV": null, "huang_rhys_factor": null, "classical_barrier_to_nonradiative_capture_eV": null, "emission_peak_if_radiative_eV": null, "emission_width_at_300_K_eV": null}}, "structure": {"cell": {"a": 10.274, "c": 13.874}, "sites": [["Li", "3a", 0, 0, 0], ["Li", "3a", 0, 0, 0.4978], ["Li", "9b", 0.0001, 0.4999, 0.4984], ["Li", "9b", 0.1666, 0.8326, 0.3323], ["Ta", "3a", 0, 0, 0.7836], ["Nb", "3a", 0, 0, 0.2802], ["Nb", "9b", 0.0021, 0.5017, 0.281], ["Nb", "9b", 0.1666, 0.8334, 0.1135], ["O", "9b", 0.0222, 0.1717, 0.2171], ["O", "9b", 0.022, 0.3508, 0.7168], ["O", "9b", 0.0225, 0.6721, 0.2174], ["O", "9b", 0.0237, 0.8515, 0.7173], ["O", "9b", 0.1494, 0.4777, 0.217], ["O", "9b", 0.1497, 0.6719, 0.7173], ["O", "9b", 0.1616, 0.0185, 0.8834], ["O", "9b", 0.1615, 0.1445, 0.3839]], "relaxed_in": "r²SCAN", "starting_structure": "an ordered model of a disordered alloy, made by putting other elements into a structure from the Materials Project or the Crystallography Open Database and relaxing it with the learned potential PET-OMat"}, "ground_state": {"method": "r²SCAN", "program": "our DFT code", "energy_above_hull_meV_per_atom": 0, "magnetic_order": "none"}, "notes_on_the_results": {"notes": ["Charges from +3 to −1 were calculated, in a supercell of 80 atoms whose images lie 10.3 Å apart. There, at one mean-value k-point, away from Γ, VASP relaxed 115 defect structures with PBEsol, and then, with r²SCAN, the best at each charge that the defect held. A relaxation stops, often at its first step in the second functional, once it is predicted to gain under 4 meV more in the first or 8 meV in the second, and that gain is counted. One that runs out of steps may have up to 50 meV left. The size correction (after Kumagai and Oba) uses a static permittivity of 25 to 40 by axis. Each of three sites of Nb had its own search through the charges. The numbers here are for the site Nb3, on which the defect costs least in r²SCAN, to within 0.05 eV, at a charge of +2.", "Aligned by the mean electrostatic potential, HSE06's valence-band top lies 0.72 eV below r²SCAN's, and its conduction-band bottom 0.37 eV above r²SCAN's, whose gap is 3.95 eV with the supercell's settings. These values leave out spin–orbit coupling, which narrows the ground state's gap by 0.05 eV. Unless it is said below, a deep level stays put while those edges move, so its depth changes by that edge's shift.", "The formation energies and levels are from single points in our DFT code with r²SCAN, at the same k-point, on the structures that VASP relaxed: the perfect cell's and the defect's at charges of +3, +2, +1, 0 and −1. The elements' energies are our DFT code's too, as the chemical potentials are. The structures, the spins, the orbitals that decide which states count, the changes in the larger supercell and the relaxation that follows a capture are VASP's. So are r²SCAN's own gap and band edges above, and the energy by which the perfect crystal traps a carrier, which therefore compares only roughly with the energies here. Any other structure's energy is VASP's, plus the two codes' difference at the nearest of those charges.", "With r²SCAN, VASP also relaxed the states that are stable or nearly so in a larger supercell, of 160 atoms whose images lie 12.7 Å apart, and corrected them likewise. That changed their energies by +0.24 eV at +3, +0.18 eV at +2, +0.08 eV at +1, +0.01 eV at 0 and +0.03 eV at −1. The results include those changes, while the structures, the relaxation that follows a capture and any other state's energy are the first cell's. Counting from the valence-band top, the first cell alone gave (+3/+2) at 1.18 eV; (+2/−1) at 1.36 eV.", "The level (+2/−1) takes more than one electron at once (negative U), and there the charge +1 lies 0.08 eV higher and 0 lies 0.21 eV higher.", "At a charge of −1, it has 6 O at 1.85 to 2.13 Å, where Nb had 6 O at 1.88 to 2.14 Å. At a charge of +2, with one unpaired electron and 83% of the atoms' spin on two O, it has 6 O at 1.80 to 2.17 Å, where Nb had 6 O at 1.88 to 2.14 Å, and lies 0.4 Å off the site, and one O atom has moved 1.1 Å off its site. At a charge of +3, it has 5 O at 1.76 to 2.04 Å, where Nb had 6 O at 1.88 to 2.14 Å (of which 1 O is now 2.40 Å away), and lies 0.6 Å off the site, and one O atom has moved 1.5 Å off its site.", "At a charge of 0 the defect can capture an electron from the conduction-band bottom, which frees 3.94 eV. The energy that the atoms then give to phonons is too sensitive to the small forces that were left on the initial structure, so it isn't given, and nor is what follows from it. Any error in HSE06's gap passes into these energies. This capture is at the level (0/−1), 1.10 eV above the valence-band top and 3.94 eV below the conduction-band bottom. That isn't among the levels above, since the state at a charge of 0 misses being stable by 0.21 eV where it comes nearest. In that state, with one unpaired electron and 65% of the atoms' spin on one O, it has 6 O at 1.84 to 2.12 Å, where Nb had 6 O at 1.88 to 2.14 Å. The electron is taken from its band's edge, though by this method it first traps itself in this crystal, by 0.40 eV, which would lower the zero-phonon line by as much.", "The levels on the other sites are only for information, and are from r²SCAN's energies in the first supercell, counted from HSE06's valence-band top. On Nb2 it costs 0.01 eV more in mid-gap, and has (+3/+2) at 1.16 eV; (+2/−1) at 1.36 eV. On Nb1 it costs 0.02 eV more in mid-gap, and has (+3/+2) at 1.20 eV; (+2/−1) at 1.38 eV.", "O₂ is taken as no richer than at 1000 K and 1 bar, and all else is at 0 K. With the Fermi level less than 0.66 eV above the valence-band top, or less than 1.96 eV below the conduction-band bottom, its energy is below zero, so it would form until it had pushed the Fermi level back.", "This Ti has no valence electron left to give once the defect's charge is −1, so at +3 the further holes are on the host's atoms, some of which may have formed a new bond. Only the nearest neighbours are listed, so longer bonds may be left out. An element's sites are numbered in the order in which the structure lists them. In such a compound of Nb and Ta, HSE06's gap may be too wide as well as too narrow, and the levels' depths err with it. The edges' error also passes into the formation energies of charged states, and of those with a shallow or localised carrier."]}, "run_times": {"this_property": ["Our DFT code, HSE06 single point with band energies (40 atoms, 3×3×3 k-mesh, bands at 6 k-points): 4.4 min on 16 vCPUs (AMD EPYC).", "Our DFT code, r²SCAN single point with band energies (40 atoms, 54 k-points, bands at 4 k-points): 17 s on 16 vCPUs (AMD EPYC).", "Our DFT code, r²SCAN DFPT Γ-point phonons, permittivity and Born charges with their ground state (40 atoms, 3×3×3 k-mesh, further k-points of its own for the field's response): 2.0 min on 16 vCPUs (AMD EPYC).", "pydefect, finite-size charge corrections, 121 runs: 1 to 4 s each on 4 vCPUs, summing to 4.3 min.", "Our DFT code, r²SCAN single point, 6 runs (80 atoms, 1 k-point): from 16 s to 1.7 min (spin-polarised, charged cell) on 4 vCPUs (Intel Xeon), summing to 4.5 min.", "Its runs, timed or not, include those on the perfect crystal, and any on an element, but not those behind its hull of competing phases."]}}